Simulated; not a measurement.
{"formula": "Ca3V10O25", "space_group": "P1", "property": "orbital make-up of the electronic states", "method": {"name": "r²SCAN+U (U = 1 eV on V), with Löwdin's projections of the states", "program": "our DFT code", "known_error": "In our tests on eleven compounds of Cr to Ni, VASP's U, which acts on other orbitals than our DFT code's, gave the d states 1 to 9 points more of the valence edge, in one made the lowest empty state another band's, and moved the d states' centre up by up to 0.4 eV and the anion's p down by up to 0.6 in the five where those were compared, while another choice of orbitals often changes a share by 10 to 60% of itself."}, "notes": ["Our DFT code projects the states on free atoms' orbitals, made orthogonal by Löwdin's method, and our own script averages over energy, so counts and shares are approximate.", "A shell's centre is the mean energy of the middle 80% of its filled states, over all its element's atoms, and its marks are the means around their 10% and 90% points. Its count includes its share of the bonds, so a formally empty shell has one too.", "What a shell has below the lowest energy that is counted, as in the 2s bands of N, O and F, is left out, so its count can be short.", "Energies are from the valence-band top, and states are counted down to −12 eV. A shell may have gaps between its marks, so its centre is a mean and needn't be a level. Weight in a distant band can pull a mark far out, and the centre too.", "The U lowers the filled states of the shell that it acts on and raises the empty ones, so these figures depend on its size.", "The shares of the highest filled and the lowest empty state are means over any states that are degenerate with them. Those within 0.3 eV can differ, since a flatter band nearby can outweigh that state.", "The rest of the states lies in shells that aren't named, such as most elements' outer s, or in no orbital, as between the atoms. Most metals' empty p shells aren't projected on, so their neighbours' counts and shares take in part of that weight.", "The empty d shell of Ca is projected on for the shares, and not for the counts.", "The d shell of Ca is wide enough to take in part of the neighbours' states, so its weight in the filled states can be too high.", "The remaining notes are on the crystal's structure and ground state.", "r²SCAN+U can choose the wrong magnetic order, or give one to a crystal that really has none.", "A U can give moments to a compound with one d electron that really has none, as it does the metal SrVO₃, and VO₂, whose ions really pair."], "caution": "The crystal's structure or ground state is in some doubt; see the notes after the results.", "values": {"filled_shells": {"V 3d": {"electrons_per_atom": 2.9, "centre_eV": -4.7, "lower_mark_eV": -6.7, "upper_mark_eV": -0.8}, "O 2p": {"electrons_per_atom": 4.9, "centre_eV": -4.45, "lower_mark_eV": -6.5, "upper_mark_eV": -2.7}}, "shares_within_0.3_eV_of_the_valence_band_top_percent": {"V 3d": 70, "O 2p": 27, "Ca 3d": 1, "the rest": 2}, "shares_within_0.3_eV_of_the_conduction_band_bottom_percent": {"V 3d": 71, "O 2p": 25, "Ca 3d": 1, "the rest": 3}, "shares_of_the_highest_filled_state_percent": {"V 3d": 72, "O 2p": 25, "the rest": 2}, "shares_of_the_lowest_empty_state_percent": {"V 3d": 69, "O 2p": 27, "Ca 3d": 1, "the rest": 3}, "other_spins_edge_below_the_valence_band_top_eV": 2.21, "other_spins_edge_above_the_conduction_band_bottom_eV": 0.37, "top_and_bottom_have_opposite_spins": false}, "structure": {"cell": {"a": 6.153, "b": 9.06, "c": 17.662, "alpha": 85.18, "beta": 87.86, "gamma": 78.31}, "sites": [["Ca", "1a", 0, 0, 0], ["Ca", "1a", 0.0647, 0.0142, 0.6962], ["Ca", "1a", 0.2379, 1.0208, 0.4987], ["Ca", "1a", 0.6296, -0.0147, 0.3941], ["Ca", "1a", 0.7915, -0.001, 0.203], ["Ca", "1a", 0.5301, 0.0034, 0.8423], ["V", "1a", 0.0689, 0.3481, 0.9048], ["V", "1a", 0.0729, 0.6636, 0.1253], ["V", "1a", 0.213, 0.3395, 0.3649], ["V", "1a", 0.1996, 0.6598, 0.5897], ["V", "1a", 0.2542, 0.3439, 0.7102], ["V", "1a", 0.2697, 0.6677, 0.9248], ["V", "1a", 0.4, 0.3438, 0.1642], ["V", "1a", 0.4121, 0.6602, 0.3875], ["V", "1a", 0.4563, 0.342, 0.5067], ["V", "1a", 0.4646, 0.6686, 0.7286], ["V", "1a", 0.6025, 0.3434, 0.9649], ["V", "1a", 0.6095, 0.663, 0.1845], ["V", "1a", 0.6635, 0.3508, 0.3026], ["V", "1a", 0.6561, 0.6649, 0.5278], ["V", "1a", 0.7865, 0.3443, 0.7685], ["V", "1a", 0.8005, 0.6665, 0.9839], ["V", "1a", 0.8658, 0.3433, 0.1027], ["V", "1a", 0.8798, 0.6424, 0.3272], ["V", "1a", 0.9892, 0.3589, 0.5661], ["V", "1a", 1.0015, 0.6615, 0.7882], ["O", "1a", 0.0425, 0.1642, 0.5828], ["O", "1a", 0.0803, 0.4056, 0.7989], ["O", "1a", 0.1676, 0.1637, 0.9123], ["O", "1a", 0.112, 0.6474, 1.0195], ["O", "1a", 0.1297, 0.4006, 0.1315], ["O", "1a", 0.1495, 0.6024, 0.3584], ["O", "1a", 0.1129, 0.8469, 0.5839], ["O", "1a", 0.1506, 0.3577, 0.4747], ["O", "1a", 0.1708, 0.6145, 0.6971], ["O", "1a", 0.2569, 0.8537, 0.9163], ["O", "1a", 0.2746, 0.1508, 0.3764], ["O", "1a", 0.2928, 0.3874, 0.602], ["O", "1a", 0.3081, 0.6346, 0.8199], ["O", "1a", 0.3255, 0.1601, 0.7365], ["O", "1a", 0.3333, 0.4078, 0.9346], ["O", "1a", 0.3325, 0.8455, 0.3886], ["O", "1a", 0.3595, 0.3708, 0.2676], ["O", "1a", 0.3425, 0.6094, 0.1545], ["O", "1a", 0.3759, 0.6101, 0.4973], ["O", "1a", 0.4121, 0.8552, 0.7326], ["O", "1a", 0.4554, 0.1613, 0.1697], ["O", "1a", 0.4919, 0.3932, 0.3973], ["O", "1a", 0.5203, 0.4035, 0.737], ["O", "1a", 0.5024, 0.6449, 0.6256], ["O", "1a", 0.5604, 0.6091, 0.9576], ["O", "1a", 0.5377, 0.157, 0.5053], ["O", "1a", 0.5436, 0.8452, 0.1762], ["O", "1a", 0.5602, 0.3688, 0.068], ["O", "1a", 0.5762, 0.6103, 0.2934], ["O", "1a", 0.5972, 0.8532, 0.5157], ["O", "1a", 0.6515, 0.1583, 0.961], ["O", "1a", 0.6938, 0.3946, 0.1932], ["O", "1a", 0.7176, 0.6418, 0.4196], ["O", "1a", 0.7184, 0.3998, 0.5365], ["O", "1a", 0.7474, 0.1624, 0.3092], ["O", "1a", 0.7317, 0.6083, 0.7585], ["O", "1a", 0.7592, 0.3766, 0.8721], ["O", "1a", 0.7384, 0.8511, 0.9639], ["O", "1a", 0.7781, 0.6189, 0.0888], ["O", "1a", 0.8291, 0.8365, 0.3125], ["O", "1a", 0.8046, 0.1574, 0.7795], ["O", "1a", 0.8972, 0.3889, 0.9959], ["O", "1a", 0.9191, 0.6341, 0.2152], ["O", "1a", 0.8999, 0.8468, 0.7808], ["O", "1a", 0.9236, 0.4152, 0.3319], ["O", "1a", 0.9377, 0.1565, 0.1084], ["O", "1a", 0.9456, 0.5868, 0.5622], ["O", "1a", 0.9496, 0.3594, 0.6791], ["O", "1a", 0.9809, 0.6142, 0.8974], ["O", "1a", 1.0214, 0.8523, 0.1174]], "relaxed_in": "r²SCAN+U (U = 1 eV on V)", "starting_structure": "a calculated one from the Materials Project"}, "ground_state": {"method": "r²SCAN+U", "program": "our DFT code", "energy_above_hull_meV_per_atom": 56, "magnetic_order": "ferromagnetic", "kind_of_order_is_decided_in_this_method": false}, "notes_on_the_results": {"notes": ["The remaining notes are on the crystal's structure and ground state.", "The crystal's relaxation moved far from the starting structure.", "The magnetic order is undecided, since the lowest states are too close to rank with confidence.", "The electrons with a U may settle in several states, and this is the lowest that a search found in this cell."]}, "run_times": {"this_property": ["Our DFT code, r²SCAN+U single point with density of states, 2 runs (76 atoms, 60 k-points, 252-point k-mesh for the density of states, spin-polarised): 37 to 54 min each on 32 vCPUs.", "Of these, the runs added for the analysis of the shells (methods run: r²SCAN+U) used 29 vCPU-hours.", "Of these, the runs added for the analysis of the band edges (methods run: r²SCAN+U) used 20 vCPU-hours.", "A calculation may also rest on runs that weren't added for it."]}}